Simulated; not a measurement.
{"formula": "YInTe2", "space_group": "Amm2", "property": "Bader charges", "method": {"name": "r²SCAN+rVV10, with Bader's analysis of the density", "program": "our DFT code", "known_error": "In our tests on over 100 crystals, our DFT code's and VASP's mean charges of an element differed by 0.01 e in the median, and by about 0.3 e at most, in perchlorates, where our DFT code's match a calculation with all the electrons."}, "notes": ["Sites are numbered by element in the order of the structure's list, and are given only where an element's atoms differ by 0.05 e or more.", "A Bader charge is not an oxidation state: in a salt it's usually smaller, and in an alloy it also counts how the atoms share the space.", "Our own script averages the atoms' charges, and gives any maximum of the density on a bond between two like atoms of a non-metal or metalloid to those atoms.", "The values leave out spin–orbit coupling.", "The remaining notes are on the crystal's structure and ground state.", "The ground state's two gaps alone don't show whether spin–orbit coupling has inverted the bands."], "caution": "The crystal's structure or ground state is in some doubt; see the notes after the results.", "values": {"mean_charges_e": {"Y": 1.76, "In": 0.31, "Te": -1.04}, "charges_of_unlike_sites_e": {"Te1": -0.96, "Te2": -1.11}, "mean_basin_volumes_Å3": {"Y": 16.9, "In": 22.7, "Te": 37.3}}, "structure": {"cell": {"a": 4.494, "b": 4.295, "c": 11.829}, "sites": [["Y", "2a", 0, 0, 0], ["In", "2b", 0.5, 0, 0.19], ["Te", "2a", 0, 0, 0.7074], ["Te", "2b", 0.5, 0, 0.4301]], "relaxed_in": "r²SCAN+rVV10", "starting_structure": "a calculated one from the Alexandria database"}, "ground_state": {"method": "r²SCAN+rVV10", "program": "our DFT code", "energy_above_hull_meV_per_atom": 38, "magnetic_order": "none"}, "notes_on_the_results": {"notes": ["The remaining notes are on the crystal's structure and ground state.", "Another structure of this formula, one built by analogy with a form of TlYTe₂, in space group R-3m, lies 19 meV per atom below the crystal.", "In r²SCAN+rVV10, a gap as narrow as this crystal's is often half the real one, or less."]}, "run_times": {"this_property": ["Our DFT code, r²SCAN+rVV10 single point with Bader charges (4 atoms, 420 k-points): 31 s on 4 vCPUs (Intel Xeon)."]}}